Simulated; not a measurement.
{"material": "amorphous SiO₂/largely crystalline HfO₂ with an oxide layer of 75% Sn and 25% W", "family": "dipole layers between amorphous silica and largely crystalline hafnia", "design": {"dopant": "Sn", "codopant": "W", "share": 25}, "added_cations_1e14_per_cm2": {"Sn": 5.44, "W": 1.81}, "method": "Learned potentials made this structure. NEP89 quenched the two films, and PET-MAD relaxed them, and then, with every mass set to 25 u, melted the middle of the stack at 5000 K, held it at 3200 K for 4.5 ps, cooled it to 1400 K in 9 ps and then to 100 K, and relaxed it. r²SCAN at 500 eV (PAW, Γ point, dipole correction) then relaxed it for up to 12 steps, towards 0.12 eV/Å. Atoms tagged 0 stayed where the potentials put them, and those tagged 2 moved as one body. The undoped stacks' and crystalline oxides' values were calculated beforehand in the DFT code, with the same PAW files. A threshold shift is the vacuum step of a blank, which is the same stack with a layer of HfO₂, less this stack's.", "check_against_measurements": "This method missed its check: for six elements, differences between mean shifts were 0.32 V off, where 0.25 was allowed and predicting no change gives 0.44. That supports a large change's direction, and not its size. The other quantities are unchecked. No measured shift was compared for Sn. No measured shift was compared for W.", "limits": "There is no silicon channel, gate metal or fixed charge, and the layer was put at the interface by hand. The potentials have no explicit long-range electrostatics. PET-MAD's energies favour large dipoles more than r²SCAN's do, so it probably exaggerates differences between layers. The slab's free faces can set its gap. The melt's height is fixed by an assumed volume for each oxide, which the added thickness mostly repeats.", "note": "This is one small glass. Its step scatters from glass to glass by 0.6 to 1.2 V, depending on the layer, so only the mean of many is a prediction. A state's shares are as the DFT code divides it among the atoms, and another division would give other shares.", "zero_of_the_shifts": "The blank only adds HfO₂ to HfO₂, which should shift nothing, yet its vacuum step lies 0.26 ± 0.05 V from that of the stack with no layer, for an unknown cause. So the zero of these shifts is unsure by about that much, and those from the blank were mostly more negative than the measured ones. This layer's mean shift is negative from the blank and positive from the stack with no layer, so the calculation doesn't show which way it moves a threshold.", "threshold_shift_of_all_cells_V": {"mean": -0.111, "standard_error": 0.076, "cells": 116, "mean_from_the_stack_with_no_layer": 0.153}, "r2SCAN": {"vacuum_step_hafnia_less_silica_eV": -2.308, "slab_gap_eV": 2.469, "highest_filled_state_shares": {"O": 0.96, "Si": 0.04, "Hf": 0.0, "Sn": 0.01, "W": 0.0}, "lowest_empty_state_shares": {"O": 0.4, "Si": 0.0, "Hf": 0.05, "Sn": 0.08, "W": 0.48}, "threshold_shift_V": 1.019, "largest_force_left_eV_per_angstrom": 0.117, "dopants": {"Sn": {"effective_coordination_number": 4.59, "oxygen_bond_angstrom": 1.997, "share_of_its_oxygens_on_Si": 0.19, "share_of_its_oxygens_on_Hf": 0.48}, "W": {"effective_coordination_number": 4.88, "oxygen_bond_angstrom": 1.841, "share_of_its_oxygens_on_Si": 0.0, "share_of_its_oxygens_on_Hf": 0.6}}, "Si_O_Si_bridges": 46, "oxygens_on_one_Si": 4, "O_O_bonds": 0}, "structure_from_the_learned_potentials": {"cell_angstrom": [10.5, 10.5, 30.0], "elements": "O O O Si O Si Si Si Si O O O Si O O Si O O Si O Si O O Si O Si O Si O Si O O O O O Si O O Si O Si O O O O O O Si O O O O O O O Si O Si Si Si Si O Si O O O O O Si O O O O Hf O Hf Hf O O O O O O O O O Hf Hf O O O Hf O Hf O O O O Hf O Hf O O O Hf O Hf Hf O O O O Hf Hf Hf O Hf Hf O Hf O O O Hf Hf Hf O O O Hf O Hf O O O O O O O O Hf O O O Sn W O O O Sn Sn O O O O Sn W O O O O O O O Sn O Sn O O O", "tags": "10100111100101111100001100001000111111010101001000010001111010110101010022122122122221112121112222212211211121221221111211112212122111212111122211111111111111111111111111", "positions_angstrom": [[2.964, 5.128, 10.353], [8.64, 5.703, 7.706], [2.302, 9.799, 9.299], [5.654, 4.928, 6.896], [6.681, 10.021, 9.006], [5.944, 0.931, 9.292], [0.536, 4.052, 12.068], [3.75, 6.31, 11.113], [1.648, 4.824, 9.435], [6.353, 4.644, 8.343], [8.553, 8.902, 7.588], [0.75, 2.498, 12.423], [1.719, 0.686, 8.687], [8.193, 0.871, 12.143], [7.715, 6.216, 12.184], [9.206, 10.154, 11.738], [4.65, 0.627, 10.24], [0.254, 0.036, 11.966], [2.967, 1.622, 6.118], [2.766, 3.223, 5.807], [8.082, 9.222, 9.085], [2.188, 3.916, 8.176], [7.428, 7.742, 9.486], [1.315, 1.226, 11.62], [8.873, 7.211, 5.559], [7.969, 4.474, 8.553], [9.904, 9.843, 5.547], [2.728, 4.519, 6.76], [9.556, 4.507, 12.461], [0.227, 0.651, 6.088], [0.451, 7.987, 6.928], [4.494, 1.259, 5.624], [7.212, 3.499, 12.208], [9.118, 9.843, 10.123], [8.299, 4.607, 10.108], [3.178, 8.46, 9.373], [1.299, 1.51, 10.002], [6.366, 8.355, 11.657], [8.563, 2.838, 6.165], [2.85, 1.042, 12.072], [8.208, 5.837, 6.135], [6.885, 1.914, 10.172], [2.876, 1.287, 7.712], [5.583, 1.486, 12.47], [8.455, 3.114, 7.779], [5.592, 3.574, 6.031], [0.506, 4.422, 15.59], [9.53, 8.482, 6.374], [0.432, 0.506, 7.704], [6.58, 5.996, 6.088], [1.726, 0.815, 5.426], [2.875, 7.663, 10.763], [4.114, 5.325, 7.022], [0.811, 6.047, 8.715], [7.326, 1.817, 5.75], [7.503, 7.757, 12.65], [4.792, 8.566, 9.368], [4.374, 0.542, 11.877], [5.963, 7.759, 10.186], [1.43, 6.865, 7.463], [6.996, 1.948, 11.801], [1.761, 5.754, 6.312], [8.156, 4.73, 11.723], [0.618, 4.151, 10.445], [8.563, 4.352, 5.479], [3.999, 6.406, 12.723], [5.712, 1.647, 7.863], [5.24, 6.325, 10.434], [5.797, 2.002, 6.292], [8.805, 8.763, 12.522], [2.737, 7.598, 8.093], [9.898, 2.016, 5.784], [8.133, 3.069, 22.761], [9.607, 10.068, 24.145], [4.501, 8.506, 15.513], [9.608, 3.068, 24.146], [1.769, 8.318, 23.042], [6.803, 8.299, 20.834], [0.403, 4.816, 24.513], [2.882, 6.568, 22.758], [8.57, 5.134, 17.657], [5.604, 6.57, 22.564], [8.462, 1.319, 24.574], [3.21, 4.818, 24.572], [8.131, 6.571, 22.762], [4.16, 1.266, 20.467], [5.289, 3.009, 20.43], [3.727, 8.245, 17.578], [0.402, 8.319, 24.516], [4.256, 8.264, 20.871], [5.602, 10.068, 22.564], [5.176, 9.979, 20.464], [1.012, 0.001, 18.658], [0.282, 6.576, 20.338], [0.356, 3.067, 22.558], [5.651, 1.318, 24.521], [2.885, 3.068, 22.757], [8.462, 8.32, 24.574], [4.356, 3.067, 24.148], [4.103, 3.049, 18.665], [7.02, 1.319, 23.049], [3.209, 1.319, 24.571], [1.11, 8.347, 20.836], [6.79, 4.634, 20.942], [7.021, 4.819, 23.048], [3.149, 1.271, 16.95], [5.222, 6.624, 20.478], [0.226, 10.225, 20.493], [0.353, 10.067, 22.559], [4.229, 4.796, 20.549], [0.354, 6.569, 22.559], [8.463, 4.821, 24.573], [7.569, 8.348, 18.884], [7.018, 8.32, 23.051], [1.772, 4.816, 23.042], [1.513, 1.308, 20.891], [2.823, 4.727, 18.962], [2.741, 1.194, 18.873], [6.987, 7.718, 14.182], [4.353, 10.068, 24.149], [8.203, 8.866, 16.99], [5.943, 2.82, 16.206], [1.472, 4.846, 20.857], [10.249, 9.186, 17.483], [1.77, 1.318, 23.042], [9.607, 6.569, 24.145], [6.585, 10.227, 19.028], [5.651, 4.817, 24.518], [6.655, 0.112, 15.185], [4.354, 6.567, 24.148], [5.606, 3.067, 22.564], [8.019, 1.249, 19.379], [9.317, 5.083, 20.474], [3.035, 4.685, 16.914], [3.209, 8.318, 24.57], [1.027, 5.795, 18.558], [0.402, 1.319, 24.513], [6.714, 1.441, 20.933], [3.807, 6.633, 18.8], [9.491, 1.339, 20.802], [0.233, 3.044, 20.447], [2.881, 10.068, 22.758], [8.131, 10.069, 22.761], [5.65, 8.318, 24.523], [10.366, 5.604, 16.954], [7.303, 1.681, 15.82], [9.558, 7.513, 18.996], [4.491, 9.641, 12.64], [1.957, 9.037, 13.55], [3.952, 2.96, 16.437], [6.555, 8.705, 15.806], [6.75, 3.189, 18.94], [6.917, 6.296, 19.158], [1.572, 4.996, 12.842], [3.792, 9.81, 18.792], [1.065, 8.373, 15.108], [7.907, 4.627, 19.318], [2.476, 6.835, 14.98], [9.14, 3.085, 19.166], [5.85, 8.102, 17.615], [8.325, 2.401, 14.674], [8.254, 1.347, 17.299], [1.778, 8.443, 17.109], [9.084, 9.919, 19.235], [2.232, 4.88, 14.695], [1.553, 2.994, 18.947], [3.711, 8.142, 13.646], [10.488, 9.941, 15.74], [10.128, 7.346, 16.099], [3.509, 3.413, 14.569]]}, "structure_after_r2SCAN": {"cell_angstrom": [10.5, 10.5, 30.0], "elements": "O O O Si O Si Si Si Si O O O Si O O Si O O Si O Si O O Si O Si O Si O Si O O O O O Si O O Si O Si O O O O O O Si O O O O O O O Si O Si Si Si Si O Si O O O O O Si O O O O Hf O Hf Hf O O O O O O O O O Hf Hf O O O Hf O Hf O O O O Hf O Hf O O O Hf O Hf Hf O O O O Hf Hf Hf O Hf Hf O Hf O O O Hf Hf Hf O O O Hf O Hf O O O O O O O O Hf O O O Sn W O O O Sn Sn O O O O Sn W O O O O O O O Sn O Sn O O O", "tags": "10100111100101111100001100001000111111010101001000010001111010110101010022122122122221112121112222212211211121221221111211112212122111212111122211111111111111111111111111", "positions_angstrom": [[2.948, 5.14, 10.348], [8.64, 5.703, 7.706], [2.302, 9.805, 9.309], [5.654, 4.928, 6.896], [6.681, 10.021, 9.006], [5.938, 0.932, 9.281], [0.488, 4.081, 12.028], [3.743, 6.311, 11.106], [1.641, 4.821, 9.422], [6.353, 4.644, 8.343], [8.553, 8.902, 7.588], [0.764, 2.548, 12.429], [1.719, 0.686, 8.687], [8.12, 0.906, 12.145], [7.711, 6.257, 12.183], [9.141, 10.197, 11.753], [4.639, 0.617, 10.222], [0.18, 0.107, 11.983], [2.967, 1.622, 6.118], [2.766, 3.223, 5.807], [8.082, 9.222, 9.085], [2.188, 3.916, 8.176], [7.429, 7.737, 9.482], [1.275, 1.26, 11.613], [8.873, 7.211, 5.559], [7.969, 4.474, 8.553], [9.904, 9.843, 5.547], [2.728, 4.519, 6.76], [9.503, 4.492, 12.451], [0.227, 0.651, 6.088], [0.451, 7.987, 6.928], [4.494, 1.259, 5.624], [7.137, 3.549, 12.179], [9.085, 9.839, 10.153], [8.294, 4.626, 10.107], [3.18, 8.468, 9.356], [1.275, 1.515, 9.995], [6.34, 8.394, 11.626], [8.563, 2.838, 6.165], [2.81, 1.046, 12.053], [8.208, 5.837, 6.135], [6.857, 1.938, 10.156], [2.876, 1.287, 7.712], [5.52, 1.546, 12.445], [8.455, 3.114, 7.779], [5.592, 3.574, 6.031], [0.303, 4.514, 15.474], [9.53, 8.482, 6.374], [0.432, 0.506, 7.704], [6.58, 5.996, 6.088], [1.726, 0.815, 5.426], [2.894, 7.689, 10.766], [4.114, 5.325, 7.022], [0.811, 6.047, 8.715], [7.326, 1.817, 5.75], [7.451, 7.791, 12.64], [4.794, 8.549, 9.33], [4.338, 0.57, 11.846], [5.959, 7.763, 10.164], [1.43, 6.865, 7.463], [6.939, 1.993, 11.778], [1.761, 5.754, 6.312], [8.115, 4.76, 11.71], [0.592, 4.147, 10.413], [8.563, 4.352, 5.479], [3.944, 6.424, 12.726], [5.712, 1.647, 7.863], [5.241, 6.331, 10.455], [5.797, 2.002, 6.292], [8.749, 8.817, 12.572], [2.737, 7.598, 8.093], [9.898, 2.016, 5.784], [7.754, 3.158, 22.609], [9.228, 10.157, 23.994], [4.302, 8.595, 15.378], [9.23, 3.157, 23.994], [1.391, 8.407, 22.891], [6.462, 8.386, 20.682], [0.024, 4.905, 24.362], [2.504, 6.657, 22.606], [8.275, 5.214, 17.495], [5.225, 6.659, 22.412], [8.083, 1.408, 24.422], [2.832, 4.907, 24.42], [7.752, 6.66, 22.61], [3.848, 1.363, 20.293], [4.989, 3.095, 20.262], [3.476, 8.336, 17.4], [0.023, 8.408, 24.364], [3.933, 8.353, 20.677], [5.224, 10.158, 22.413], [4.866, 10.068, 20.295], [0.735, 0.105, 18.499], [-0.012, 6.662, 20.176], [-0.023, 3.156, 22.406], [5.272, 1.407, 24.369], [2.506, 3.158, 22.606], [8.083, 8.41, 24.423], [3.978, 3.156, 23.996], [3.846, 3.134, 18.478], [6.641, 1.409, 22.898], [2.831, 1.408, 24.419], [0.8, 8.434, 20.701], [6.466, 4.722, 20.78], [6.643, 4.908, 22.896], [2.869, 1.365, 16.764], [4.898, 6.712, 20.308], [-0.06, 10.311, 20.335], [-0.025, 10.156, 22.407], [3.904, 4.871, 20.378], [-0.025, 6.658, 22.407], [8.084, 4.91, 24.422], [7.301, 8.432, 18.748], [6.639, 8.409, 22.899], [1.393, 4.906, 22.891], [1.202, 1.392, 20.747], [2.541, 4.818, 18.777], [2.462, 1.275, 18.681], [6.883, 7.713, 14.158], [3.975, 10.157, 23.997], [7.952, 8.945, 16.862], [5.746, 2.855, 16.102], [1.152, 4.936, 20.704], [9.992, 9.314, 17.307], [1.392, 1.408, 22.89], [9.228, 6.658, 23.994], [6.316, 10.317, 18.895], [5.272, 4.907, 24.366], [6.473, 0.183, 15.06], [3.976, 6.656, 23.996], [5.227, 3.157, 22.412], [7.737, 1.33, 19.247], [9.005, 5.196, 20.332], [2.828, 4.759, 16.743], [2.83, 8.407, 24.418], [0.731, 5.865, 18.386], [0.023, 1.408, 24.362], [6.394, 1.532, 20.785], [3.513, 6.72, 18.622], [9.199, 1.421, 20.651], [-0.048, 3.131, 20.29], [2.503, 10.158, 22.607], [7.752, 10.158, 22.61], [5.271, 8.407, 24.371], [10.056, 5.696, 16.776], [7.123, 1.746, 15.7], [9.279, 7.594, 18.849], [4.468, 9.679, 12.634], [1.8, 9.12, 13.434], [3.761, 3.019, 16.285], [6.329, 8.786, 15.674], [6.477, 3.278, 18.781], [6.624, 6.386, 19.013], [1.482, 5.096, 12.772], [3.526, 9.906, 18.606], [0.846, 8.464, 14.953], [7.617, 4.728, 19.171], [2.271, 6.94, 14.887], [8.855, 3.187, 19.041], [5.598, 8.195, 17.489], [8.152, 2.492, 14.579], [8.077, 1.4, 17.18], [1.538, 8.575, 16.938], [8.807, 9.996, 19.101], [2.068, 4.976, 14.638], [1.288, 3.079, 18.806], [3.532, 8.198, 13.509], [10.231, 10.023, 15.55], [9.892, 7.446, 15.938], [3.356, 3.517, 14.439]]}, "run_times": ["melt and quench of 2 cells with the learned potential PET-MAD, 64 runs (170 atoms): 2,104 to 5,144 s each on 4 vCPUs (AMD EPYC, Intel Xeon).", "r²SCAN relaxation, 128 runs (170 atoms): 124 to 938 s each on 16 vCPUs (AMD EPYC, Intel Xeon).", "HSE06 single point, 3 runs (170 atoms): 432 to 1,078 s each on 16 vCPUs (AMD EPYC, Intel Xeon)."]}